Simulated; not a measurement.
{"formula": "Al16Si2B6O37", "space_group": "C2/m", "property": "electric field gradients and quadrupole couplings", "method": {"name": "r²SCAN", "program": "dft", "known_error": "In our tests on 74 crystals, 83 quadrupole couplings of various elements lay typically 10% from the measured ones, and within 25% four times in five, though small ones can be far off."}, "notes": ["The gradients are for atoms at rest. Vzz is the tensor's principal value of largest size. A coupling is the size of eQVzz/h, for the isotope's tabulated quadrupole moment Q (Stone, IAEA, INDC(NDS)-0833, 2021). A site's number counts its element's sites in the structure's order.", "The remaining notes are on the crystal's structure and ground state.", "The gap in r²SCAN is typically 20 to 30% too narrow, by our tests."], "caution": "Some of these results are doubtful; see the notes after them.", "values": {"sites": {"Al1": {"Vzz_1e21_V_per_m2": -1.52, "asymmetry": 0.35, "Vzz_axis": "towards a neighbouring O", "isotope": "27Al", "quadrupole_coupling_size_MHz": 5.39, "highest_NQR_line_MHz": 1.58}, "Al2": {"Vzz_1e21_V_per_m2": 2.16, "asymmetry": 0.48, "Vzz_axis": "towards a neighbouring O", "isotope": "27Al", "quadrupole_coupling_size_MHz": 7.66, "highest_NQR_line_MHz": 2.2}, "Al3": {"Vzz_1e21_V_per_m2": 1.48, "asymmetry": 0.69, "Vzz_axis": "along b", "isotope": "27Al", "quadrupole_coupling_size_MHz": 5.26, "highest_NQR_line_MHz": 1.46}, "Al4": {"Vzz_1e21_V_per_m2": -1.96, "asymmetry": 0.1, "Vzz_axis": "along a", "isotope": "27Al", "quadrupole_coupling_size_MHz": 6.96, "highest_NQR_line_MHz": 2.08}, "Al5": {"Vzz_1e21_V_per_m2": 3.1, "asymmetry": 0.84, "Vzz_axis": "at 88° to its shortest bond (to O)", "isotope": "27Al", "quadrupole_coupling_size_MHz": 11.0, "highest_NQR_line_MHz": 2.98}, "Al6": {"Vzz_1e21_V_per_m2": -0.69, "asymmetry": 0.72, "Vzz_axis": "at 55° to its shortest bond (to O)", "isotope": "27Al", "quadrupole_coupling_size_MHz": 2.46, "highest_NQR_line_MHz": 0.682}, "Al7": {"Vzz_1e21_V_per_m2": 2.71, "asymmetry": 0.58, "Vzz_axis": "towards a neighbouring O", "isotope": "27Al", "quadrupole_coupling_size_MHz": 9.6, "highest_NQR_line_MHz": 2.72}, "Si": {"Vzz_1e21_V_per_m2": -0.81, "asymmetry": 0.74}, "B1": {"Vzz_1e21_V_per_m2": -0.21, "asymmetry": 0.62, "isotope": "11B", "quadrupole_coupling_size_MHz": 0.209, "highest_NQR_line_MHz": 0.111}, "B2": {"Vzz_1e21_V_per_m2": 2.54, "asymmetry": 0.17, "isotope": "11B", "quadrupole_coupling_size_MHz": 2.49, "highest_NQR_line_MHz": 1.25}, "B3": {"Vzz_1e21_V_per_m2": 2.46, "asymmetry": 0.19, "isotope": "11B", "quadrupole_coupling_size_MHz": 2.41, "highest_NQR_line_MHz": 1.21}, "O1": {"Vzz_1e21_V_per_m2": 10.0, "asymmetry": 0.05, "isotope": "17O", "quadrupole_coupling_size_MHz": 6.2, "highest_NQR_line_MHz": 1.86}, "O2": {"Vzz_1e21_V_per_m2": -5.73, "asymmetry": 0.89, "isotope": "17O", "quadrupole_coupling_size_MHz": 3.55, "highest_NQR_line_MHz": 0.956}, "O3": {"Vzz_1e21_V_per_m2": -6.56, "asymmetry": 0.97, "isotope": "17O", "quadrupole_coupling_size_MHz": 4.06, "highest_NQR_line_MHz": 1.08}, "O4": {"Vzz_1e21_V_per_m2": -4.16, "asymmetry": 0.23, "isotope": "17O", "quadrupole_coupling_size_MHz": 2.57, "highest_NQR_line_MHz": 0.764}, "O5": {"Vzz_1e21_V_per_m2": -6.37, "asymmetry": 0.93, "isotope": "17O", "quadrupole_coupling_size_MHz": 3.94, "highest_NQR_line_MHz": 1.05}, "O6": {"Vzz_1e21_V_per_m2": 1.92, "asymmetry": 0.43, "isotope": "17O", "quadrupole_coupling_size_MHz": 1.19, "highest_NQR_line_MHz": 0.345}, "O7": {"Vzz_1e21_V_per_m2": 2.61, "asymmetry": 0.99, "isotope": "17O", "quadrupole_coupling_size_MHz": 1.61, "highest_NQR_line_MHz": 0.427}, "O8": {"Vzz_1e21_V_per_m2": 2.22, "asymmetry": 0.98, "isotope": "17O", "quadrupole_coupling_size_MHz": 1.38, "highest_NQR_line_MHz": 0.365}, "O9": {"Vzz_1e21_V_per_m2": 7.42, "asymmetry": 0.05, "isotope": "17O", "quadrupole_coupling_size_MHz": 4.59, "highest_NQR_line_MHz": 1.38}, "O10": {"Vzz_1e21_V_per_m2": 6.71, "asymmetry": 0.07, "isotope": "17O", "quadrupole_coupling_size_MHz": 4.15, "highest_NQR_line_MHz": 1.24}, "O11": {"Vzz_1e21_V_per_m2": 1.44, "asymmetry": 0.78, "isotope": "17O", "quadrupole_coupling_size_MHz": 0.893, "highest_NQR_line_MHz": 0.245}, "O12": {"Vzz_1e21_V_per_m2": 6.03, "asymmetry": 0.81, "isotope": "17O", "quadrupole_coupling_size_MHz": 3.73, "highest_NQR_line_MHz": 1.02}, "O13": {"Vzz_1e21_V_per_m2": 7.13, "asymmetry": 0.86, "isotope": "17O", "quadrupole_coupling_size_MHz": 4.41, "highest_NQR_line_MHz": 1.19}, "O14": {"Vzz_1e21_V_per_m2": 6.66, "asymmetry": 0.62, "isotope": "17O", "quadrupole_coupling_size_MHz": 4.13, "highest_NQR_line_MHz": 1.16}, "O15": {"Vzz_1e21_V_per_m2": -7.42, "asymmetry": 0.93, "isotope": "17O", "quadrupole_coupling_size_MHz": 4.59, "highest_NQR_line_MHz": 1.23}}}, "structure": {"cell": {"a": 14.766, "b": 5.571, "c": 15.081, "beta": 92.12}, "sites": [["Al", "4e", 0.25, 0.25, 0], ["Al", "4f", 0.25, 0.25, 0.5], ["Al", "4i", 0.0709, 0, 0.5676], ["Al", "4i", 0.1773, 0, 0.8419], ["Al", "4i", 0.3103, 0, 0.6575], ["Al", "4i", 0.3683, 0, 0.8372], ["Al", "8j", 0.0038, 0.246, 0.7421], ["Si", "4i", 0.0746, 0, 0.0809], ["B", "4i", 0.1216, 0, 0.3821], ["B", "4i", 0.3647, 0, 0.1365], ["B", "4i", 0.3973, 0, 0.3982], ["O", "2a", 0, 0, 0], ["O", "4i", 0.0555, 0, 0.4504], ["O", "4i", 0.0703, 0, 0.298], ["O", "4i", 0.0753, 0, 0.7818], ["O", "4i", 0.1763, 0, 0.0422], ["O", "4i", 0.1975, 0, 0.5619], ["O", "4i", 0.2652, 0, 0.7667], ["O", "4i", 0.2958, 0, 0.9335], ["O", "4i", 0.3318, 0, 0.4593], ["O", "4i", 0.4236, 0, 0.2073], ["O", "4i", 0.4236, 0, 0.722], ["O", "8j", 0.0642, 0.239, 0.141], ["O", "8j", 0.0673, 0.2847, 0.6328], ["O", "8j", 0.1674, 0.2878, 0.8998], ["O", "8j", 0.1796, 0.2154, 0.3936]], "relaxed_in": "r²SCAN", "starting_structure": "a calculated one from the Open Quantum Materials Database"}, "ground_state": {"method": "r²SCAN", "program": "dft", "energy_above_hull_meV_per_atom": 0, "magnetic_order": "none"}, "notes_on_the_results": {"notes": ["By Löwdin's projections, Al2's p orbital along the axis of Vzz holds 0.40 electrons, and the two across it 0.41 each on average; Al5's p orbital along the axis of Vzz holds 0.37 electrons, and the two across it 0.38 each on average; Al7's p orbital along the axis of Vzz holds 0.39 electrons, and the two across it 0.40 each on average. These counts move charge from anions to cations, so they compare only between sites with like neighbours, and to about 0.03 electron. In our tests an imbalance of under 0.2 electron followed the gradient poorly.", "Where the asymmetry is near 1, Vzz's sign and axis say little."]}, "run_times": {"this_property": ["r²SCAN single point with electric field gradients (61 atoms, 80 k-points): 27 s on 16 vCPUs (AMD EPYC).", "r²SCAN single point (61 atoms, 80 k-points): 43 s on 16 vCPUs (AMD EPYC).", "Together these used 19 vCPU-minutes."]}}